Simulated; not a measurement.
{"formula": "BaBPO5", "space_group": "P3_121", "property": "lattice thermal conductivity", "of": {"temperature_K": 300}, "method": {"name": "the phonons' Boltzmann equation with three-phonon, four-phonon and isotope scattering, and wave-like tunnelling between branches, on forces from r²SCAN", "program": "The DFT code, phono3py 4.13 and FourPhonon 1.3, with our own scripts for the force constants", "known_error": "In our test of r²SCAN near 300 K on 44 crystals that are bonded in three dimensions, it lay typically 13% above single crystals' measured values and 50% above polycrystals', and one in ten was off by a factor of 2."}, "notes": ["The conductivity is a mean over directions, for the perfect lattice as it is at 0 K, whether or not that survives to this temperature.", "The force constants were fitted to the forces in 58 randomly displaced supercells, with Born charges found by perturbation theory with r²SCAN.", "The strongest bonds set the cubic forces' share, which says little of a loosely held atom.", "The carriers' medians are weighted by the heat that each mode carries, and that of the free path needn't be the product of the other two. These medians follow whichever modes still carry the heat, so more scattering can raise them.", "The carriers' speed along a direction is only its part that way, and the figures that name no direction are of the mean.", "Branches are counted from the lowest at each wavevector.", "The phonons' mesh has 343 wavevectors, and a listed mode's share of the heat is that of all its equivalent wavevectors together. The modes nearest Γ also stand for the longer waves that the mesh misses, so their shares, and those of the lowest frequencies, depend on the mesh. The four-phonon rates are sampled at random, so the lifetime and share of a mode that is scattered mostly that way can be far off.", "Tunnelling between branches is in the conductivity, and is left out of the shares of the heat and of the medians.", "The grains' walls are taken to scatter every phonon. The values by axis within one grain have the bulk crystal's tunnelling.", "An element's sites are numbered in the order in which the structure lists them.", "Wavevectors q are in the reciprocal axes of the conventional cell.", "The remaining notes are on the crystal's structure and ground state.", "The gap in r²SCAN is typically 20 to 30% too narrow, by our tests."], "structure": {"cell": {"a": 7.136, "c": 6.996}, "sites": [["Ba", "3a", 0.3939, 0, "1/3"], ["B", "3a", 0.9068, 0, "1/3"], ["P", "3b", 0.389, 0, "5/6"], ["O", "3b", 0.9596, 0, "5/6"], ["O", "6c", 0.1391, 0.3216, 0.0368], ["O", "6c", 0.1432, 0.5702, 0.2994]], "relaxed_in": "r²SCAN", "starting_structure": "a calculated one from the Materials Project"}, "values": {"conductivity_W_per_m_K": 2.4, "conductivity_by_axis_W_per_m_K": {"a": 1.4, "b": 1.4, "c": 4.4}, "isotopically_pure_conductivity_W_per_m_K": 2.4, "conductivity_in_100_nm_grains_W_per_m_K": 2.0, "conductivity_by_axis_within_one_100_nm_grain_W_per_m_K": {"a": 1.0, "b": 1.0, "c": 3.8}, "frequency_below_which_heat_is_carried_in_100_nm_grains_cm-1": {"50%": 82, "90%": 636}, "percent_of_heat_by_the_lowest_three_branches_in_100_nm_grains": 49, "lattice_thermal_diffusivity_mm2_per_s": 1.2, "isochoric_heat_capacity_MJ_per_m3_K": 1.99, "heat_carriers": {"median_free_path_nm": 9.1, "median_speed_km_per_s": 2.9, "median_lifetime_ps": 4.3, "percent_of_heat_capacity_that_carries_half_the_heat": 1.5}, "heat_carriers_along_the_best_direction": {"median_speed_km_per_s": 2.6, "median_lifetime_ps": 1.5, "percent_of_heat_capacity_that_carries_half_the_heat": 2.1}, "heat_carriers_along_the_worst_direction": {"median_speed_km_per_s": 2.0, "median_lifetime_ps": 8.7, "percent_of_heat_capacity_that_carries_half_the_heat": 0.2}, "frequency_below_which_heat_is_carried_cm-1": {"50%": 60, "90%": 605}, "percent_of_heat_by_frequency_cm-1": {"0 to 100": 61, "100 to 200": 7, "200 to 300": 8, "300 to 400": 1, "400 to 500": 7, "500 to 600": 5, "600 to 700": 6, "over 700": 5}, "percent_of_heat_by_branch": {"1": 19, "2": 20, "3": 19, "4": 1, "5": 1, "6": 1, "7 to 72": 40}, "modes_that_carry_the_most_heat": [{"branch": 3, "at": "q = (1/7, 0, 0)", "equivalent_wavevectors": 6, "frequency_cm-1": 44, "speed_km_per_s": 5.2, "lifetime_ps": 10, "percent_of_heat": 6.0}, {"branch": 1, "at": "q = (1/7, 0, 0)", "equivalent_wavevectors": 6, "frequency_cm-1": 22, "speed_km_per_s": 2.6, "lifetime_ps": 38, "percent_of_heat": 5.5}, {"branch": 3, "at": "q = (1/7, 0, 1/7)", "equivalent_wavevectors": 6, "frequency_cm-1": 59, "speed_km_per_s": 5.3, "lifetime_ps": 7.5, "percent_of_heat": 3.8}, {"branch": 3, "at": "q = (0, 1/7, 1/7)", "equivalent_wavevectors": 6, "frequency_cm-1": 56, "speed_km_per_s": 4.9, "lifetime_ps": 8.6, "percent_of_heat": 3.7}, {"branch": 2, "at": "q = (1/7, 0, 0)", "equivalent_wavevectors": 6, "frequency_cm-1": 25, "speed_km_per_s": 3.1, "lifetime_ps": 16, "percent_of_heat": 3.2}, {"branch": 2, "at": "q = (0, 0, 1/7)", "equivalent_wavevectors": 2, "frequency_cm-1": 20, "speed_km_per_s": 2.6, "lifetime_ps": 59, "percent_of_heat": 2.7}, {"branch": 1, "at": "q = (0, 0, 1/7)", "equivalent_wavevectors": 2, "frequency_cm-1": 18, "speed_km_per_s": 3.2, "lifetime_ps": 36, "percent_of_heat": 2.5}, {"branch": 3, "at": "q = (0, 0, 1/7)", "equivalent_wavevectors": 2, "frequency_cm-1": 47, "speed_km_per_s": 6.1, "lifetime_ps": 9.4, "percent_of_heat": 2.3}], "heat_capacity_weighted_anharmonic_linewidth_percent_of_frequency": 2.5, "cubic_forces_at_classical_thermal_displacements_percent_of_harmonic": 13, "four_phonon_percent_of_heat_carrying_phonons_scattering": 19, "tunnelling_percent_of_conductivity": 15}, "ground_state": {"method": "r²SCAN", "program": "dft", "energy_above_hull_meV_per_atom": 0, "magnetic_order": "none"}, "notes_on_the_results": {"notes": ["The conductivity would be 25% higher without four-phonon scattering, and 1% lower in the relaxation-time approximation.", "Our own correction for the longest sound waves, which phono3py's mesh samples poorly, gives 12% of the conductivity.", "Tunnelling isn't calculated again for the mean values without four-phonon scattering, with one isotope of each element and in grains, but is held at 0.35 W/(m K).", "By the fitted force constants, the lowest optical mode at Γ is 84 cm⁻¹, with 64% of its kinetic energy on Ba and 32% on O (22% on O3); and the lowest mode of the waves that double the cell, at M, is 48 cm⁻¹, moving the atoms mostly along c, with 49% of its kinetic energy on Ba and 36% on O (15% on O3 and 14% on O2).", "A separate calculation of its harmonic spectrum, by frozen waves, found no imaginary mode at its own wavevectors."]}, "run_times": {"this_property": ["Drawing of randomly displaced supercells: 2 s on 4 vCPUs (AMD EPYC).", "r²SCAN single point, 56 runs: from 7 s (72 atoms, 4 k-points) to 38 s (120 atoms, 4 k-points) on 16 vCPUs, summing to 13 min.", "r²SCAN single point, 6 runs (2 k-points): from 14 s (72 atoms) to 21 s (96 atoms) on 4 vCPUs (AMD EPYC), summing to 1.9 min.", "r²SCAN DFPT permittivity and Born charges with their ground state (24 atoms, 48 k-points, further k-points of its own for the field's response): 16 s on 16 vCPUs (AMD EPYC).", "phono3py and FourPhonon, phonon Boltzmann transport with three-phonon scattering and randomly sampled four-phonon processes, after a fit of force constants to given forces (24 atoms, 343 three-phonon q-points): 5.8 min on 16 vCPUs (AMD EPYC).", "Together these used 5.3 vCPU-hours."]}}